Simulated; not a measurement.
{"formula": "TaRu2Pt", "space_group": "P4/mmm", "property": "Mössbauer parameters", "of": {"nucleus": "99Ru"}, "method": {"name": "r²SCAN", "program": "dft", "known_error": "In our tests its isomer shifts missed 11 measured ones by 0.06 mm/s on average, of a range of 1.9."}, "notes": ["The parameters are for atoms at rest. Velocities are for the γ ray of 89.4 keV. The coupling is eQVzz, for the excited level's tabulated quadrupole moment Q of +231 mb (Stone, IAEA, INDC(NDS)-0833, 2021).", "The isomer shift is against Ru metal, from the density at the nucleus by a straight line that is fitted to the measured shifts of 11 sites. Four of those are complex ions, which we calculated in salts of our own choice. We haven't compared this nucleus's calculated couplings with measured ones.", "Spin–orbit coupling is left out, which can move the gradients at and beside Ta and Pt. In our tests it moved some heavy elements' by next to nothing, and Bi's in Bi₂Se₃ by over half.", "Where the asymmetry is near 1, the signs and Vzz's axis say little."], "structure": {"cell": {"a": 3.914, "c": 3.852}, "sites": [["Ta", "1a", 0, 0, 0], ["Ru", "2e", 0, 0.5, 0.5], ["Pt", "1c", 0.5, 0.5, 0]], "relaxed_in": "r²SCAN", "starting_structure": "a calculated one from the Alexandria database"}, "values": {"sites": {"Ru": {"isomer_shift_mm_per_s": -0.11, "quadrupole_coupling_mm_per_s": -0.06, "Vzz_1e21_V_per_m2": -0.8, "asymmetry": 0.9, "Vzz_axis": "at right angles to c"}}}, "ground_state": {"method": "r²SCAN", "program": "dft", "energy_above_hull_meV_per_atom": 0, "magnetic_order": "none"}, "notes_on_the_results": {"notes": ["By Löwdin's projections, Ru's d orbitals hold 7.31 electrons, and dxy + dx²−y² − (dxz + dyz)/2 − dz² is +0.08, with z along the axis of Vzz. These counts move charge from anions to cations, so they compare only between sites with like neighbours, and to about 0.03 electron. A positive imbalance makes Vzz more positive, but uneven p orbitals, which aren't counted, often outweigh it."]}, "run_times": {"this_property": ["r²SCAN single point with electric field gradients (4 atoms, 16,758 k-points): 20 s on 16 vCPUs (AMD EPYC).", "r²SCAN single point with electric field gradients (4 atoms, 6,656 k-points): 30 s on 4 vCPUs (AMD EPYC).", "r²SCAN single point (4 atoms, 3,528 k-points): 20 s on 4 vCPUs (AMD EPYC).", "Together these used 8.7 vCPU-minutes."]}}